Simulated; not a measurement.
{"formula": "RuIrZnSn", "space_group": "F-43m", "property": "orbital make-up of the electronic states", "method": {"name": "r²SCAN, with Löwdin's projections of the states", "program": "our DFT code", "known_error": "In our tests on 61 crystals, our DFT code and VASP agreed within 0.05 eV on a centre and 1 point on a share nine times in ten, but another choice of orbitals often changes a share by 10 to 60% of itself, and typically moves a centre by 0.1 eV, or by 0.3 for an early metal's d and 0.7 for a metal's p."}, "notes": ["Our DFT code projects the states on free atoms' orbitals, made orthogonal by Löwdin's method, and our own script averages over energy, so counts and shares are approximate.", "A shell's centre is the mean energy of the middle 80% of its filled states, over all its element's atoms, and its marks are the means around their 10% and 90% points. Its count includes its share of the bonds, so a formally empty shell has one too.", "In our tests against measurement (in arXiv:1505.05245 and arXiv:2007.11150), r²SCAN put the d states of Zn and Cd 1.6 to 3.2 eV too high.", "Energies are from the Fermi level, and states are counted down to −12 eV, or −17 for Zn 3d, Sn 5s and Sn 5p. A shell may have gaps between its marks, so its centre is a mean and needn't be a level. Weight in a distant band can pull a mark far out, and the centre too.", "Densities of states are of both spins, and are converged to about 5%, except beside narrow peaks and in dips. Those at the Fermi level are averaged over about 0.1 eV, so beside a steep edge they take in its tail.", "The rest of the states lies in shells that aren't named, such as most elements' outer s, or in no orbital, as between the atoms. Most metals' empty p shells aren't projected on, so their neighbours' counts and shares take in part of that weight.", "These states are calculated without spin–orbit coupling, which would split Ir 5d and Sn 5p."], "structure": {"cell": {"a": 6.215}, "sites": [["Ru", "4a", 0, 0, 0], ["Ir", "4b", 0.5, 0.5, 0.5], ["Zn", "4c", 0.25, 0.25, 0.25], ["Sn", "4d", 0.75, 0.75, 0.75]], "relaxed_in": "r²SCAN", "starting_structure": "a calculated one from the Alexandria database"}, "values": {"filled_shells": {"Ru 4d": {"electrons_per_atom": 7.8, "centre_eV": -1.97, "lower_mark_eV": -5.1, "upper_mark_eV": -0.6}, "Ir 5d": {"electrons_per_atom": 8.3, "centre_eV": -2.76, "lower_mark_eV": -5.4, "upper_mark_eV": -0.8}, "Zn 3d": {"electrons_per_atom": 10.0, "centre_eV": -7.2, "lower_mark_eV": -7.5, "upper_mark_eV": -6.3}, "Sn 5s": {"electrons_per_atom": 1.3, "centre_eV": -8.81, "lower_mark_eV": -10.4, "upper_mark_eV": -4.8}, "Sn 5p": {"electrons_per_atom": 2.8, "centre_eV": -4.56, "lower_mark_eV": -7.3, "upper_mark_eV": -1.8}}, "states_at_the_fermi_level_per_eV_per_atom": 0.26, "mean_states_per_eV_per_atom_in_ranges_from_the_fermi_level": {"−1.5 to 0 eV": 0.99, "−0.3 to 0 eV": 0.31, "0 to 0.3 eV": 0.23, "0 to 1.5 eV": 0.34}, "shares_at_the_fermi_level_percent": {"Ru 4d": 49, "Ir 5d": 24, "Sn 5p": 12, "Zn 3d": 1, "Sn 5s": 1, "the rest": 13}, "states_at_the_fermi_level_per_eV_per_atom_of_its_element": {"Ru 4d": 0.5, "Ir 5d": 0.24, "Zn 3d": 0.014, "Sn 5s": 0.014, "Sn 5p": 0.12}}, "ground_state": {"method": "r²SCAN", "program": "our DFT code", "energy_above_hull_meV_per_atom": 38, "magnetic_order": "none"}, "notes_on_the_results": {"notes": ["Within 1.5 eV of the Fermi level the density of states, per eV and atom and averaged over about 0.1 eV, is highest (1.89) at −1.00 eV. It stays above half of that from −1.23 to −0.48 eV. Within 1.5 eV of the Fermi level it is lowest (0.16) at +0.70 eV."]}, "run_times": {"this_property": ["Our DFT code, r²SCAN single point with density of states (4 atoms, 10×10×10 k-mesh, 18×18×18 k-mesh for the density of states): 11 s on 4 vCPUs (AMD EPYC)."]}}